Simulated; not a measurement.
{"material": "amorphous Sb₃₃As₁₇Se₅₀", "family": "infrared chalcogenide glasses", "design": {"base": "Se", "second": "Sb", "second_percent": 33, "third": "As", "third_percent": 17, "fourth": null, "fourth_percent": 0}, "nominal_atomic_percent": {"As": 17.0, "Sb": 33.0, "Se": 50.0}, "method": "A learned potential (a NEP) cooled 6 melts of about 100 atoms (starting temperature 1200 K) at 0.7 K/ps, under 0.3 GPa, and another, PET-MAD, annealed them. r²SCAN+rVV10 then relaxed each glass's atoms and volume at 0 K. The melts were cooled under a load, which was chosen to bring six trial glasses near their measured densities. So fast a quench leaves more disorder than a real glass has, and the composition may really crystallise or unmix. VASP then calculated the cells in r²SCAN+rVV10 at one k-point, without spin. A cell counts as relaxed if no force is over 0.15 eV/Å. A learned potential proposes how the ions follow a strain or a field, and directions in which it slides are pinned. That can leave one cell's modulus a fifth too high. The moduli are Voigt's averages, an upper bound. Neighbours are counted within 0.4 Å of the sum of their covalent radii but not across four-membered rings, and their means are over the atoms. The mean bond length averages each kind of bond's median. The formation energy is from the elements' crystals and molecules, whose runs had their own cutoff and k-meshes, with no correction. The electrons' responses are plain r²SCAN's. The spectrum is of independent electrons on a finer mesh, with the empty bands raised by HSE06's shift. Tauc's line is fitted where α is 100,000 to 400,000 per cm. The index is at 1550 nm, from that spectrum alone. The index leaves out the defects' absorption, below the Tauc gap or under 0.25 eV in r²SCAN. A nearly gapless cell's index can be a fifth from the others'.", "check_against_measurements": {"summary": "Against measurements on chalcogenide films and glasses, this method's mean error, and its root-mean-square error in a change, were: density 3% low and 4% (32 cases, and 1 with no value); Young's modulus 14% low and 20% (32 cases); index 7% high and 11% (18 cases); dielectric constant κ 4% high and 24% (8 cases, and 2 with no value); Tauc gap 22% low and 29% (27 cases). Over amorphous materials of all sorts, they were 1% high and 2% for 50 bond lengths, and 1% high and 13% for 53 coordination numbers. Between like materials the Tauc gap did no better than predicting no change. There were too few cases to judge dielectric constant κ. No formation energy or thermal conductivity was compared.", "properties": {"density": {"bar": "met", "least_change_taken_as_resolved": "10%"}, "Young's modulus": {"bar": "missed, with an error in a change of 20%, against a bar of 13% and 44% for predicting no change", "least_change_taken_as_resolved": "22%"}, "refractive index": {"bar": "missed, with an error in a change of 11%, against a bar of 3.5% and 22% for predicting no change", "least_change_taken_as_resolved": "13%"}, "mean bond length": {"bar": "missed, with an error in a change of 2.7% among films, against a bar of 2% and 22% for predicting no change", "least_change_taken_as_resolved": "4%"}, "mean coordination number": {"bar": "missed, with an error in a change of 13% (15% among films), against a bar of 10% and 69% for predicting no change", "least_change_taken_as_resolved": "17%"}}, "failed": {"Tauc gap, between like materials": "an error in a change of 29%, against a bar of 9% and 24% for predicting no change"}}, "remarks": ["Tauc's line is fitted to the cells' mean r²SCAN spectrum of independent electrons, raised by that much, where α is 100,000 to 400,000 cm⁻¹."], "caution": "Some of these results are doubtful; see the notes after them.", "density_g_per_cm3": {"mean": 5.175, "standard_error": 0.014, "cells": 6}, "youngs_modulus_gpa": {"mean": 20.955, "standard_error": 0.739, "cells": 6}, "refractive_index": {"mean": 3.48, "standard_error": 0.038, "cells": 4}, "static_dielectric_constant": {"mean": 25.656, "standard_error": 1.86, "cells": 4}, "tauc_gap_ev": {"mean": 1.196, "standard_error": 0.038, "cells": 4}, "mean_coordination": {"mean": 2.617, "standard_error": 0.014, "cells": 6}, "mean_bond_length_angstrom": {"mean": 2.613, "standard_error": 0.003, "cells": 6}, "formation_energy_ev_per_atom": {"mean": -0.112, "standard_error": 0.002, "cells": 6}, "reuss_lower_bound_on_youngs_modulus_gpa": 19.251, "neighbours": {"As": {"As": {"number": 1.294, "median_distance_angstrom": 2.489}, "Sb": {"number": 0.804, "median_distance_angstrom": 2.712}, "Se": {"number": 0.971, "median_distance_angstrom": 2.423}}, "Sb": {"As": {"number": 0.414, "median_distance_angstrom": 2.712}, "Sb": {"number": 0.111, "median_distance_angstrom": 2.98}, "Se": {"number": 2.657, "median_distance_angstrom": 2.642}}, "Se": {"As": {"number": 0.33, "median_distance_angstrom": 2.423}, "Sb": {"number": 1.753, "median_distance_angstrom": 2.642}}}, "spectrum": {"note": "Near and below the gap it includes the defect states that so fast a quench leaves.", "photon_energy_ev": [0.2, 0.7, 1.2, 1.7, 2.2, 2.7, 3.2, 3.7, 4.2], "epsilon_2": [0.0, 0.707, 0.828, 3.847, 8.645, 12.453, 14.359, 14.505, 13.463]}, "notes_on_the_results": {"remarks": ["Cell 4's response to a field is kept, but is doubtful. Its gap in r²SCAN is under 0.25 eV on the spectrum's finer mesh, and defect levels often inflate such a cell's ε∞, which here is 13.0.", "Where a cell's gap on that mesh is over 0.25 eV, ε∞ is 10.6, 11.9, 11.3.", "HSE06's highest filled and lowest empty levels at Γ, which may be a defect's, lie 1.36, 1.23, 1.30, 0.66 eV apart in the cells. It puts the six levels on each side of the gap 0.36 eV further apart, on average, than r²SCAN does.", "The cells' own indices are 3.404, 3.583, 3.484, 3.447, and those cells' mean density is 5.175 g/cm³."]}, "run_times": ["melt and quench on a learned NEP in LAMMPS, and an anneal on PET-MAD-S 1.6, 6 runs (100 atoms): 1,118 to 1,229 s each on 4 vCPUs (AMD EPYC).", "r²SCAN+rVV10 relaxation in VASP, 6 runs (100 atoms): 502 to 1,097 s each on 16 vCPUs (AMD EPYC, Intel Xeon).", "r²SCAN response to a field in VASP, 4 runs (100 atoms): 1,803 to 2,129 s each on 16 vCPUs (AMD EPYC).", "r²SCAN+rVV10 force constants in VASP, 4 runs (100 atoms): 395 to 721 s each on 16 vCPUs (AMD EPYC, Intel Xeon).", "r²SCAN+rVV10 elastic constants in VASP, 6 runs (100 atoms): 589 to 1,351 s each on 16 vCPUs (AMD EPYC, Intel Xeon).", "HSE06 levels in VASP, 4 runs (100 atoms): 157 to 223 s each on 16 vCPUs (AMD EPYC, Intel Xeon).", "r²SCAN optical spectrum in VASP, 4 runs (100 atoms): 370 to 749 s each on 16 vCPUs (AMD EPYC, Intel Xeon)."]}